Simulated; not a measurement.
{"formula": "BaV2O6·H2O", "space_group": "P2_12_12_1", "property": "the elastic constants, and the bulk, shear and Young's moduli", "method": {"name": "small strains, starting from the crystal as relaxed in vdW-DF2", "program": "VASP 6.6.1", "run_in": "vdW-DF2", "as_run": ["VASP strained the relaxed crystal, in vdW-DF2."], "by_quantity": ["bulk modulus: vdW-DF2, Hill's mean"], "in_general": "The cell is strained slightly along each independent direction, its atoms are relaxed, and the elastic constants are read from the stresses, in the ground state's own method and magnetic order. The moduli are Hill's means for a dense polycrystal at 0 K. They say how a perfect crystal gives at first, and nothing of when it yields or breaks. Our DFT code, VASP or ABINIT gives the forces and stresses, and our own scripts fit the constants to them. Outside our DFT code they also relax the atoms, and they correct VASP's stress for its cutoff."}, "notes": ["VASP strained the relaxed crystal, in vdW-DF2."], "values": {"bulk_modulus_in_GPa": 33, "shear_modulus_in_GPa": 16, "Young's_modulus_in_GPa": 42}, "structure": {"cell": {"a": 7.528, "b": 9.172, "c": 10.144}, "sites": [["Ba", "4a", 0.2334, 0.1053, 0.4722], ["V", "4a", 0.0279, 0.7725, 0.6773], ["V", "4a", 0.2165, 0.5003, 0.4893], ["O", "4a", 0.0064, 0.2355, 0.6627], ["O", "4a", 0.0537, 0.5994, 0.5895], ["O", "4a", 0.0941, 0.3835, 0.3976], ["O", "4a", 0.0942, 0.861, 0.3401], ["O", "4a", 0.1443, 0.6004, 0.0797], ["O", "4a", 0.1652, 0.3715, 0.8853], ["O", "4a", 0.2087, 0.8787, 0.6691], ["H", "4a", 0.0127, 0.8749, 0.2654], ["H", "4a", 0.1461, 0.7644, 0.3286]], "relaxed_in": "vdW-DF2", "starting_structure": "one from the Crystallography Open Database (Avtamonova et al., Izvestiya Akademii Nauk SSSR, Neorganicheskie Materialy, 1988), to which we added H by geometry"}, "notes_on_the_results": {"notes": ["Elastic constants in GPa (atoms relaxed under strains of about 1%, x along a and y in the plane of a and b): C₁₁ = 60.4, C₁₂ = 28.1, C₁₃ = 23.8, C₂₂ = 68.4, C₂₃ = 22.1, C₃₃ = 35.3, C₄₄ = 13.1, C₅₅ = 18.9, C₆₆ = 24.8.", "A polycrystal, by Hill's mean: bulk modulus 32.8 GPa, shear modulus 16.5 GPa, Young's modulus 42.4 GPa, Poisson's ratio 0.29."]}, "run_times": {"this_calculation": ["The learned potential PET-OMat, finite-difference Hessian to precondition DFT's relaxation, 7 runs (48 atoms): 19 to 37 s each on 4 vCPUs (AMD EPYC), summing to 4.0 min.", "VASP, vdW-DF2 relaxation in a fixed cell for the elastic constants, 7 runs (48 atoms, 36 k-points): from 22 min (3 steps) to 57 min (11 steps) on 32 vCPUs (AMD EPYC), summing to 5.4 h.", "Together these used 174 vCPU-hours."]}}